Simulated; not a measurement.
{"formula": "Cs2PbBr3Cl", "space_group": "Immm", "property": "relaxed structure and formation energy", "method": {"name": "r²SCAN+rVV10", "program": "dft"}, "notes": ["A learned potential took the relaxation's first steps, and DFT finished it. No distortion of lower symmetry was looked for, except any that an order of spins or orbitals brings, so the crystal may be unstable against one.", "The values with spin–orbit coupling rest on a further run, with no atom moved. All the others leave it out. In our tests on four compounds of Pb, formation energies lay 0.12 eV per atom below measured enthalpies on average without the coupling, and 0.03 below with it.", "The hull is built from a list of measured and predicted phases of these elements, in the same method. Most of those were relaxed by a learned potential and then loosely by DFT, which in a few left the potential's cell as it was.", "Without spin–orbit coupling, which lowers free atoms of Tl, Pb, Bi and Po, the cohesive energy is too high.", "A label such as Br1 counts that element's sites, in the structure's order.", "The formation energy is relative to bcc Cs, fcc Pb, solid Br₂ and Cl₂ molecules.", "Our list of phases has no other structure of this formula, so none was compared.", "Without spin–orbit coupling, the gap in r²SCAN+rVV10 of a halide of Tl or Pb is typically about 10% too narrow.", "With spin–orbit coupling a gap in r²SCAN+rVV10 is usually too narrow, so it needn't be nearer the real one than the gap without."], "structure": {"cell": {"a": 5.609, "b": 5.822, "c": 18.017}, "sites": [["Cs", "4i", 0, 0, 0.362], ["Pb", "2a", 0, 0, 0], ["Br", "2d", 0.5, 0, 0.5], ["Br", "4i", 0, 0, 0.1663], ["Cl", "2b", 0, 0.5, 0.5]], "relaxed_in": "r²SCAN+rVV10", "before_relaxation": {"source": "a calculated one from the Alexandria database", "space_group": "Immm", "cell": {"a": 5.72, "b": 5.961, "c": 18.394}, "sites": [["Cs", "4i", 0, 0, 0.3601], ["Pb", "2a", 0, 0, 0], ["Br", "2d", 0.5, 0, 0.5], ["Br", "4i", 0, 0, 0.1649], ["Cl", "2b", 0, 0.5, 0.5]]}}, "values": {"formation_energy_eV_per_atom": -1.709, "energy_above_hull_meV_per_atom": 27, "cohesive_energy_eV_per_atom": 3.2, "band_gap_eV": 2.56, "gap_is_direct": true, "least_direct_gap_eV": 2.56, "density_g_per_cm3": 4.22, "volume_Å3_per_atom": 42.02, "magnetic_order": "none", "formation_energy_with_spin_orbit_eV_per_atom": -1.669, "band_gap_with_spin_orbit_eV": 1.73, "least_direct_gap_with_spin_orbit_eV": 1.73, "dimensions_of_bonding": 3, "is_polar": false, "nearest_neighbours_Å": {"Pb–Cl": 2.8, "Pb–Br": 2.91, "Cs–Br": 3.53}, "neighbours": {"Cs": "7 Br (1 at 3.53, 2 at 3.75 and 4 at 4.07 Å) and 2 Cl at 3.83 Å", "Pb": "2 Cl at 2.80 Å and 4 Br (2 at 2.91 and 2 at 3.00 Å) [PbCl₂Br₄ octahedron]", "Br1": "2 Pb at 2.91 Å (180° apart) and 4 Cs at 3.75 Å", "Br2": "1 Pb at 3.00 Å and 5 Cs (1 at 3.53 and 4 at 4.07 Å)", "Cl": "2 Pb at 2.80 Å (180° apart) and 4 Cs at 3.83 Å"}, "lowest_mixture_of_other_formulas": [{"formula": "Cs4PbBr6", "space_group": "R-3c", "share_of_atoms": 0.629, "formation_energy_eV_per_atom": -1.802, "structure_is_from": "the Materials Project"}, {"formula": "CsPb2Cl5", "space_group": "I4/mcm", "share_of_atoms": 0.229, "formation_energy_eV_per_atom": -1.71, "structure_is_from": "the Materials Project"}, {"formula": "CsPbBr3", "space_group": "Pnma", "share_of_atoms": 0.143, "formation_energy_eV_per_atom": -1.491, "structure_is_from": "the Materials Project"}], "energy_above_that_mixture_meV_per_atom": 27}, "notes_on_the_results": {"notes": ["Through its 4 Br and 2 Cl, Pb shares corners with 4 Pb (Pb–Cl/Br–Pb 180°). That count leaves out Cs.", "No moments survive from a start with parallel spins.", "The band gap is direct, at the zone-boundary point k = (0.5, 0.5, 0). Here k is in the reciprocal axes of the conventional cell."], "on_the_method": {"known_error": "On compounds with a large volume per atom in our tests, it missed measured formation enthalpies by 0.06 eV per atom and volumes by 1.7% on average. Its competing phases and elements may have used any of our builds. Put on one zero, their energies agreed within 0.13 meV per atom in nine of ten, but about one magnetic run in fifty ended in another state."}}, "run_times": {"relaxation_and_ground_state": ["The learned potential PET-MAD, first guess at the structure, which DFT may not use (7 atoms): 13 s on 4 vCPUs (AMD EPYC).", "r²SCAN+rVV10 single point, 2 runs (7 atoms): 12 s (32 k-points, spin-polarised) and 14 s (24 k-points) on 4 vCPUs (Intel Xeon).", "r²SCAN+rVV10 relaxation (7 atoms, 32 k-points, 6 steps): 16 s on 4 vCPUs (Intel Xeon).", "r²SCAN+rVV10 relaxation (7 atoms, 147 k-points, 5 steps): 11 s on 16 vCPUs (Intel Xeon).", "r²SCAN+rVV10 single point with band energies, 2 runs (7 atoms, 32 k-points): 9 s (bands at 16 k-points) and 40 s (bands at 62 k-points) on 4 vCPUs (Intel Xeon).", "r²SCAN+rVV10+SOC single point with band energies, 2 runs (7 atoms, 24 k-points): 5 s (bands at 9 k-points) and 13 s (with a search for the band edges over many further k-points) on 16 vCPUs (Intel Xeon).", "Together these used 15 vCPU-minutes."]}}